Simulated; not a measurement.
{"formula": "Mg2IrPt", "space_group": "P4/mmm", "property": "orbital make-up of the electronic states", "method": {"name": "r²SCAN, with Löwdin's projections of the states", "program": "our DFT code", "known_error": "In our tests on 61 crystals, our DFT code and VASP agreed within 0.05 eV on a centre and 1 point on a share nine times in ten, but another choice of orbitals often changes a share by 10 to 60% of itself, and typically moves a centre by 0.1 eV, or by 0.3 for an early metal's d and 0.7 for a metal's p."}, "notes": ["Our DFT code projects the states on free atoms' orbitals, made orthogonal by Löwdin's method, and our own script averages over energy, so counts and shares are approximate.", "A shell's centre is the mean energy of the middle 80% of its filled states, over all its element's atoms, and its marks are the means around their 10% and 90% points. Its count includes its share of the bonds, so a formally empty shell has one too.", "Energies are from the Fermi level, and states are counted down to −12 eV. A shell may have gaps between its marks, so its centre is a mean and needn't be a level. Weight in a distant band can pull a mark far out, and the centre too.", "Densities of states are of both spins, and are converged to about 5%, except beside narrow peaks and in dips. Those at the Fermi level are averaged over about 0.1 eV, so beside a steep edge they take in its tail.", "These states are calculated without spin–orbit coupling, which would split Ir 5d and Pt 5d."], "caution": "Some of these results are doubtful; see the notes after them.", "structure": {"cell": {"a": 3.122, "c": 6.165}, "sites": [["Mg", "2g", 0, 0, 0.2437], ["Ir", "1c", 0.5, 0.5, 0], ["Pt", "1d", 0.5, 0.5, 0.5]], "relaxed_in": "r²SCAN", "starting_structure": "a calculated one from the Alexandria database"}, "values": {"filled_shells": {"Ir 5d": {"electrons_per_atom": 8.6, "centre_eV": -1.94, "lower_mark_eV": -3.9, "upper_mark_eV": -0.6}, "Pt 5d": {"electrons_per_atom": 9.4, "centre_eV": -3.15, "lower_mark_eV": -4.6, "upper_mark_eV": -1.5}}, "states_at_the_fermi_level_per_eV_per_atom": 0.34, "mean_states_per_eV_per_atom_in_ranges_from_the_fermi_level": {"−1.5 to 0 eV": 0.87, "−0.3 to 0 eV": 0.44, "0 to 0.3 eV": 0.27, "0 to 1.5 eV": 0.23}, "shares_at_the_fermi_level_percent": {"Ir 5d": 39, "Pt 5d": 18, "the rest": 43}, "states_at_the_fermi_level_per_eV_per_atom_of_its_element": {"Ir 5d": 0.52, "Pt 5d": 0.24}}, "ground_state": {"method": "r²SCAN", "program": "our DFT code", "energy_above_hull_meV_per_atom": 38, "magnetic_order": "none"}, "notes_on_the_results": {"notes": ["Within 1.5 eV of the Fermi level the density of states, per eV and atom and averaged over about 0.1 eV, is highest (1.22) at −0.90 eV. Within 1.5 eV of the Fermi level it is lowest (0.18) at +1.05 eV.", "The rest of the states lies in shells that aren't named, such as most elements' outer s, or in no orbital, as between the atoms. At the Fermi level it is so large that the named shells are a poor description. Most metals' empty p shells aren't projected on, so their neighbours' counts and shares take in part of that weight.", "The remaining notes are on the crystal's structure and ground state.", "Another structure of this formula, one from the Materials Project in space group Fm-3m, lies 5 meV per atom below the crystal.", "Spin–orbit coupling takes the ground state's density of states at the Fermi level from 0.34 to 0.42 per eV per atom."]}, "run_times": {"this_property": ["Our DFT code, r²SCAN single point with density of states (4 atoms, 726 k-points, 4,851-point k-mesh for the density of states): 27 s on 4 vCPUs (Intel Xeon)."]}}